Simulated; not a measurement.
{"material": "anatase TiO₂ with 1 Al for Ti and 1 Cl for O in 8 formula units, in the lowest arrangement found, stress-free", "wanted": "its permittivity, soft modes and gap, as a capacitor's dielectric", "series": ["anatase TiO₂ with 1 Al for Ti in 8 formula units, made neutral, in the lowest arrangement found, stress-free: what makes it neutral changes", "anatase TiO₂ with n times 1 Al for Ti and 1 Cl for O, in the lowest arrangement found, stress-free: the share changes", "anatase TiO₂ with 1 M for Ti and 1 Cl for O in 8 formula units, in the lowest arrangement found, stress-free: M changes"], "method": "Plane-wave PAW DFT in VASP 6.6.1 (a patched build, r10), at 0 K and without spin, in a neutral periodic cell, Ti₇AlO₁₅Cl. It has a cutoff of 600 eV, mostly the GW potentials, a correction for Pulay stress, and 8 k-points, moved a quarter of a step off Γ. The learned potential PET-MAD relaxed all 5 distinct arrangements of the added and missing atoms. It then searched for distortions from 184 shaken starts, and PBEsol relaxed its lowest 5 minima and went on from the lowest. The arrangements had two searches, of which the second and longer favoured symmetric ones, and replaced the first only if PBEsol put it 3 meV per formula unit lower. Each functional relaxed the atoms and the lattice itself, and went on downhill wherever a vibration at Γ was unstable, alone or with a strain, whose stiffness was taken from the learned potential. So only distortions with this cell's period were tried. Force constants are by central differences: along all 69 directions in PBEsol, and along the soft and polar ones (18 in r²SCAN+rVV10 and 21 in the LDA) in the others, with PBEsol's between the rest. Optical permittivities and Born charges are by perturbation theory, which VASP doesn't have for meta-GGAs. So each permittivity that is labelled r²SCAN+rVV10 has that functional's structure and forces, but PBEsol's optical part and Born charges on that structure. For fields of 1 MV/cm, the atoms are relaxed at fixed strain under the field's forces on their zero-field Born charges, with the symmetry that the field leaves. Gaps are on a finer mesh through Γ. A hybrid's is for the r²SCAN+rVV10 structure, as PBEsol's gap there plus the hybrid's change from it on a coarse mesh. The dielectric-dependent hybrid is PBE0 with its share of exact exchange set to 1 over PBEsol's mean optical permittivity there.", "definitions": "Permittivities are relative and at fixed strain, for one domain with classical ions at 0 K, and have no part from moving walls, hopping defects or carriers. a, b and c are the conventional axes of the ideal anatase structure, as this cell deforms them. Where it shears them, values along a, b and c are along the three perpendicular directions that lie nearest to them. A mean is a third of the trace. A numerical range is for every force constant being 0.1 eV/Å² stiffer or softer, and a permittivity is given as over a value where a direction that carries a dipole is too flat to resolve. The permittivity between two fields is the change in electric displacement over the change in field, each applied to the relaxed cell. An axis's soft mode is the lowest transverse vibration that gives at least a tenth of the ions' permittivity along it, or else the one that gives most. Where several give about a tenth, a slight change in the forces can change which that is. A negative frequency is an imaginary one. A polar distortion is one that allows a polarisation which the ions on their ideal sites wouldn't, and may be only a dopant's off-centring. Shifts are from the nearest ideal sites, less the anions' mean shift. Their polarisation has no part from the electrons, and includes that of the atoms that move around a dopant or vacancy, which isn't ferroelectricity. Space groups hold within 0.012 Å, and coordinations are Hoppe's effective ones. A cell's framework is the bonds of the cations on Ti's sites, up to 1.3 times each one's mean length. The cell counts as its phase while it keeps most of the ideal framework's bonds, gains few others, and keeps roughly its shape, so it may be tilted, distorted, or rebuilt around a dopant.", "known_errors": ["Against measurements, where the first method is judged by marks that were set beforehand. In these checks alone, a cell with any polar distortion counts as having a 1/ε of 0, since none of the measured crystals is ferroelectric.", "1/ε of rutile, anatase, SnO₂ and GeO₂ at room temperature, in r²SCAN+rVV10, PBEsol and the LDA: 7 values are off by a mean 27%, 31% and 21%, or with signs −23%, −31% and −19% (mark 20%). That misses.", "1/ε of rutile, titanates and BaZrO₃ under 50 K, in r²SCAN+rVV10, PBEsol and the LDA: 6 values are off by a mean 32%, 49% and 31%, or with signs −27%, −49% and −2.7% (mark 20%). That misses.", "1/ε between undoped oxides or their axes, in r²SCAN+rVV10, PBEsol and the LDA: 20 changes are off by 23%, 24% and 26% of their mean size (mark 50%); the sign is right in 20, 20 and 20 of 20 (mark 80%). That passes. Scored again afterwards, with each polar cell's own permittivity: 20 changes are off by 24%, 26% and 26% of their mean size; the sign is right in 20, 19 and 20 of 20.", "1/ε with doping or alloying, in rutile, perovskites and MgO, where Al in rutile has only a sign, in r²SCAN+rVV10, PBEsol and the LDA: 7 changes are off by 132%, 122% and 136% of their mean size (mark 50%); the sign is right in 8, 5 and 7 of 10 (mark 80%). That misses. Scored again afterwards, with each polar cell's own permittivity: 7 changes are off by 62%, 72% and 63% of their mean size; the sign is right in 8, 6 and 7 of 10.", "SrTiO₃'s permittivity between ±1 MV/cm at room temperature, from a fit that is probably extrapolated, and which of two directions in rutile a field lowers more, in r²SCAN+rVV10, PBEsol and the LDA: 1 value is off by 39%, 54% and 17%, or with signs 39%, 54% and 17% (mark 30%); the sign is right in 1, 1 and 1 of 1 (mark 100%). That misses.", "Undoped oxides' soft modes at room temperature, in r²SCAN+rVV10, PBEsol and the LDA: 11 values are off by a mean 17%, 27% and 15%, or with signs −14%, −27% and −9% (mark 15%). That misses.", "Undoped oxides' lattice constants at room temperature, in r²SCAN+rVV10, PBEsol and the LDA: 12 values are off by a mean 0.2%, 0.3% and 1.2%, or with signs −0.2%, −0.3% and −1.2% (mark 0.5%). That passes.", "Undoped oxides' optical permittivity, which for the first method is PBEsol's on its structure, in r²SCAN+rVV10, PBEsol and the LDA: 7 values are off by a mean 15%, 16% and 15%, or with signs 15%, 16% and 15% (mark 10%). That misses.", "Undoped oxides' gaps, mostly optical ones, in HSE06, the dielectric-dependent hybrid, r²SCAN+rVV10, PBEsol and the LDA: 18 values are off by a mean 8%, 6%, 29%, 42% and 40%, or with signs −2.6%, 3.0%, −29%, −42% and −40% (mark 10%); 11 changes are off by 38%, 20%, 38%, 48% and 43% of their mean size (mark 50%); the sign is right in 10, 11, 10, 9 and 10 of 11 (mark 80%). That passes.", "A ferroelectric cell's permittivity is that of one frozen domain. So a dopant or strain that makes it more polar can lower it here, and yet raise it at room temperature, by bringing the Curie point nearer. No such permittivity has a check against measurements.", "A finer k-mesh moved a soft mode's force constant by up to 0.1 eV/Å² in rutile, anatase and SrTiO₃, which is about 3% of a permittivity of 100, and 30% of one of 1,000. Equivalent axes can differ by as much. Four cases were repeated whole on finer meshes, which moved their gaps by under 1%.", "In the first 63 repeats in Quantum ESPRESSO, with other potentials, PBEsol's 1/ε differed by a median 3%. Soft crystals differed more: KTaO₃'s permittivity was about 330 here and 2,500 there, and BaO's 109 and 75.", "A doped cell is one arrangement, and not an average over them. So the arrangement, and the cell's shape, can decide the sign of a change, and of a trend with the share.", "The learned potential slightly favours polar forms. Of the first 135 cells that were searched again from another seed, two ended lower, by 1 and 4 meV per formula unit. "], "doubts": ["Some of these results are doubtful; see the notes after them."], "static_permittivity_along_a_b_c": {"r²SCAN+rVV10": [55.9, 40.4, 28.9], "PBEsol": [61.3, 42.2, 31.0], "LDA": [62.6, 37.9, 27.6]}, "mean_static_permittivity": {"r²SCAN+rVV10": 41.8, "PBEsol": 44.8, "LDA": 42.7}, "principal_static_permittivities": {"r²SCAN+rVV10": [23.1, 39.7, 62.5], "PBEsol": [24.9, 41.3, 68.3], "LDA": [22.9, 37.5, 67.8]}, "optical_permittivity_along_a_b_c": {"PBEsol on the r²SCAN+rVV10 structure": [5.94, 6.34, 5.89], "PBEsol": [5.91, 6.31, 5.87], "LDA": [6.16, 6.43, 5.94]}, "along a (the most polarisable axis in PBEsol)": {"static_permittivity's_numerical_range": {"r²SCAN+rVV10": [54.1, 58.1], "PBEsol": [58.9, 64.2], "LDA": [60.3, 65.3]}, "permittivity_between_fields_of_±1_MV_per_cm": {"r²SCAN+rVV10": 56.4, "PBEsol": 61.0, "LDA": 69.4}, "polarisation_gained_in_each_field_uC_per_cm2": {"r²SCAN+rVV10": [4.48, 5.33], "PBEsol": [4.67, 5.95], "LDA": [4.95, 7.17]}, "energy_stored_in_each_field_J_per_cm3": {"r²SCAN+rVV10": [2.17, 2.74], "PBEsol": [2.2, 3.08], "LDA": [2.39, 3.95]}}, "soft_mode_along_a_b_c_per_cm": {"r²SCAN+rVV10": [75, 295, 357], "PBEsol": [72, 283, 158], "LDA": [71, 283, 357]}, "its_share_of_the_ions'_permittivity": {"r²SCAN+rVV10": [0.16, 0.36, 0.28], "PBEsol": [0.2, 0.31, 0.11], "LDA": [0.18, 0.27, 0.16]}, "the_cell's_lowest_and_highest_optical_vibration_per_cm": {"PBEsol": [72, 863]}, "gap_eV": {"r²SCAN+rVV10": 2.56, "PBEsol": 2.16, "LDA": 2.02, "HSE06": 3.69, "dielectric-dependent hybrid": 3.65}, "dielectric-dependent_hybrid's_share_of_exact_exchange": 0.165, "space_group": {"r²SCAN+rVV10": "P1, with a polar distortion", "PBEsol": "P1, with a polar distortion", "LDA": "P1, with a polar distortion"}, "a_b_c_A": {"r²SCAN+rVV10": [3.907, 3.742, 9.462], "PBEsol": [3.905, 3.742, 9.484], "LDA": [3.846, 3.717, 9.419]}, "angles_deg": {"r²SCAN+rVV10": [90.3, 89.8, 90.1], "PBEsol": [90.3, 89.9, 90.1], "LDA": [90.4, 89.9, 90.1]}, "volume_per_formula_unit_A3": {"r²SCAN+rVV10": 34.58, "PBEsol": 34.65, "LDA": 33.66}, "mean_polar_shift_of_Ti_along_a_b_c_A": {"r²SCAN+rVV10": [0.023, -0.042, 0.053], "PBEsol": [0.02, -0.044, 0.049], "LDA": [0.015, -0.046, 0.045]}, "polarisation_of_the_ions'_shifts_by_formal_charges_uC_per_cm2": {"r²SCAN+rVV10": 7.9, "PBEsol": 7.7, "LDA": 7.4}, "what_explains_them_in_r²SCAN+rVV10": {"by_element": {"Ti": {"mean_bond_A": 1.939, "shortest_bond_A": 1.806, "coordination": 5.5, "largest_shift_A": 0.28, "mean_PBEsol_born_charge_along_a_b_c_e": [5.53, 6.25, 5.45]}, "Al": {"mean_bond_A": 1.897, "shortest_bond_A": 1.771, "coordination": 5.2, "largest_shift_A": 0.2, "mean_PBEsol_born_charge_along_a_b_c_e": [3.75, 3.59, 3.5]}, "O": {"largest_shift_A": 0.27, "mean_PBEsol_born_charge_along_a_b_c_e": [-2.72, -3.13, -2.69]}, "Cl": {"largest_shift_A": 0.62, "mean_PBEsol_born_charge_along_a_b_c_e": [-1.72, -0.35, -1.26]}}, "framework's_bonds": {"ideal": 48, "lost": 0, "new": 0}, "valence_edge": {"over_the_mean_potential_at_the_oxygen_cores_eV": 122.43, "elements'_shares": {"O": 0.88, "Cl": 0.08}}, "conduction_edge": {"over_the_mean_potential_at_the_oxygen_cores_eV": 124.98, "elements'_shares": {"Ti": 0.96}}}, "changes": {"from": "anatase TiO₂, stress-free", "1000 over the mean static permittivity": {"r²SCAN+rVV10": 3.0, "PBEsol": 3.0, "LDA": 1.0, "methods_agree_on_the_sign": "yes"}, "the permittivity between fields of ±1 MV/cm along the most polarisable axis": {"r²SCAN+rVV10": -0.9, "PBEsol": -1.6, "LDA": 16.3, "methods_agree_on_the_sign": "too close to tell"}, "the gap, in eV": {"r²SCAN+rVV10": 0.01, "PBEsol": 0.02, "LDA": -0.09, "HSE06": 0.0, "dielectric-dependent hybrid": 0.15, "methods_agree_on_the_sign": "no"}}, "r²SCAN+rVV10_structure": {"cell_A": [[3.903, 3.737, -0.004], [3.912, -3.747, 0.018], [-0.019, 0.028, -9.462]], "fractional_positions": {"Ti": "0.9772 0.4940 0.4959; 0.4733 0.9835 0.4907; 0.2570 0.2637 0.2442; 0.0077 0.0020 0.9968; 0.7785 0.2920 0.7554; 0.7607 0.7643 0.2382; 0.4913 0.4976 0.0005", "Al": "0.2205 0.7307 0.7538", "O": "0.9909 0.4957 0.2852; 0.9815 0.5332 0.7057; 0.0399 0.0285 0.7936; 0.4870 0.9931 0.2897; 0.2682 0.2297 0.0429; 0.2521 0.2614 0.4590; 0.9965 0.0001 0.2075; 0.2478 0.7629 0.5482; 0.2254 0.7235 0.9550; 0.4717 0.4624 0.7911; 0.7495 0.2594 0.5467; 0.7333 0.7653 0.0374; 0.7514 0.7577 0.4517; 0.7728 0.2747 0.9620; 0.4930 0.5007 0.2070", "Cl": "0.5728 0.9239 0.7418"}}, "notes_on_the_results": {"doubts": ["In r²SCAN+rVV10, PBEsol and the LDA the cell is polar, so its permittivity may be a frozen ferroelectric's, and far from that at room temperature."]}, "run_times": ["a search with the learned potential PET-MAD (24 atoms): 128 s on 16 vCPUs (Intel Xeon).", "a search with the learned potential PET-MAD (24 atoms): 220 s on 32 vCPUs (AMD EPYC).", "PBEsol relaxation in VASP, 6 runs (24 atoms): 148 to 896 s each on 16 vCPUs (AMD EPYC, Intel Xeon).", "PBEsol forces on displaced atoms in VASP, 6 runs (24 atoms): 911 to 1,222 s each on 16 vCPUs (AMD EPYC).", "r²SCAN+rVV10 relaxation in VASP (24 atoms): 1,059 s on 16 vCPUs (AMD EPYC).", "PBEsol permittivity and Born charges by perturbation theory in VASP, 2 runs (24 atoms): 448 to 499 s each on 16 vCPUs (AMD EPYC).", "r²SCAN+rVV10 forces on displaced atoms in VASP, 7 runs (24 atoms): 541 to 896 s each on 16 vCPUs (AMD EPYC, Intel Xeon).", "r²SCAN+rVV10 relaxation under constant forces in VASP, 2 runs (24 atoms): 778 to 961 s each on 16 vCPUs (AMD EPYC).", "r²SCAN+rVV10 levels on a fine mesh in VASP (24 atoms): 593 s on 16 vCPUs (AMD EPYC).", "PBEsol relaxation under constant forces in VASP, 2 runs (24 atoms): 201 to 235 s each on 16 vCPUs (AMD EPYC).", "PBEsol levels on a fine mesh in VASP, 2 runs (24 atoms): 245 to 273 s each on 16 vCPUs (AMD EPYC).", "LDA relaxation in VASP (24 atoms): 324 s on 16 vCPUs (AMD EPYC).", "LDA forces on displaced atoms in VASP, 6 runs (24 atoms): 71 to 976 s each on 16 vCPUs (AMD EPYC, Intel Xeon).", "LDA permittivity and Born charges by perturbation theory in VASP (24 atoms): 357 s on 16 vCPUs (Intel Xeon).", "LDA relaxation under constant forces in VASP, 2 runs (24 atoms): 204 to 223 s each on 16 vCPUs (AMD EPYC).", "LDA levels on a fine mesh in VASP (24 atoms): 328 s on 16 vCPUs (AMD EPYC).", "HSE06 single point in VASP (24 atoms): 632 s on 32 vCPUs (AMD EPYC).", "dielectric-dependent hybrid single point in VASP (24 atoms): 358 s on 32 vCPUs (Intel Xeon)."]}